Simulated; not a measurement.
{"formula": "HfTiCo2Sb2", "space_group": "Pm", "property": "relaxed structure and formation energy", "method": {"name": "r²SCAN", "program": "dft", "known_error": "On compounds other than oxides and halides in our tests, it missed measured formation enthalpies by 0.06 eV per atom and volumes by 1.6% on average. Its competing phases and elements may have used any of our builds. Put on one zero, their energies agreed within 0.13 meV per atom in nine of ten, but about one magnetic run in fifty ended in another state."}, "notes": ["A learned potential took the relaxation's first steps, and DFT finished it. No distortion of lower symmetry was looked for, except any that an order of spins or orbitals brings, so the crystal may be unstable against one.", "The values with spin–orbit coupling rest on a further run, with no atom moved. All the others leave it out.", "The hull is built from a list of measured and predicted phases of these elements, in the same method. Most of those were relaxed by a learned potential and then loosely by DFT, which in a few left the potential's cell as it was.", "In our tests the cohesive energies of 22 transition metals missed by 0.4 eV per atom on average, and a compound carries its elements' errors in proportion.", "A label such as Hf1 counts that element's sites, in the structure's order.", "Our list of phases has no other structure of this formula, so none was compared.", "r²SCAN puts the magnetic metals Cr, Fe and Co too low in energy beside many of their compounds, so one that has been made can seem unstable, most of all where that element is among its competing phases. In our tests, the formation energies of CoSb, Co₂P, Zr₂Co, HfCo₂, FeGe, FeSi and Cr₃Si lay about 0.1 to 0.2 eV per atom above measured ones, but those of Pt's alloys with Cr or Fe (CrPt₃, FePt, FePt₃ and Fe₃Pt) lay about as far below.", "The gap in r²SCAN is typically 20 to 30% too narrow, by our tests."], "structure": {"cell": {"a": 8.407, "b": 4.205, "c": 12.608, "beta": 109.46}, "sites": [["Hf", "1a", 0, 0, 0], ["Hf", "1a", 0.2498, 0, 0.4984], ["Hf", "1a", 0.502, 0, 0.0013], ["Hf", "1b", 0.1242, 0.5, 0.7482], ["Ti", "1a", 0.7509, 0, 0.5003], ["Ti", "1b", 0.376, 0.5, 0.2514], ["Ti", "1b", 0.6269, 0.5, 0.7504], ["Ti", "1b", 0.8761, 0.5, 0.2501], ["Co", "1a", 0.0563, 0, 0.6211], ["Co", "1a", 0.3161, 0, 0.1292], ["Co", "1a", 0.5669, 0, 0.625], ["Co", "1a", 0.8148, 0, 0.1298], ["Co", "1b", 0.1873, 0.5, 0.3711], ["Co", "1b", 0.4418, 0.5, 0.873], ["Co", "1b", 0.687, 0.5, 0.3752], ["Co", "1b", 0.9326, 0.5, 0.8732], ["Sb", "1a", 0.1258, 0, 0.2498], ["Sb", "1a", 0.3797, 0, 0.7485], ["Sb", "1a", 0.6273, 0, 0.254], ["Sb", "1a", 0.8704, 0, 0.7476], ["Sb", "1b", 0.2521, 0.5, 0.0025], ["Sb", "1b", 0.505, 0.5, 0.5001], ["Sb", "1b", 0.7515, 0.5, 0.0019], ["Sb", "1b", 0.9942, 0.5, 0.4957]], "relaxed_in": "r²SCAN", "before_relaxation": {"source": "a calculated one from the Open Quantum Materials Database", "space_group": "Pm", "cell": {"a": 8.447, "b": 4.225, "c": 12.668, "beta": 109.45}, "sites": [["Hf", "1a", 0, 0, 0], ["Hf", "1a", 0.25, 0, 0.4987], ["Hf", "1a", 0.5018, 0, 0.0013], ["Hf", "1b", 0.1244, 0.5, 0.7485], ["Ti", "1a", 0.7507, 0, 0.5001], ["Ti", "1b", 0.3761, 0.5, 0.2514], ["Ti", "1b", 0.6265, 0.5, 0.75], ["Ti", "1b", 0.8758, 0.5, 0.2501], ["Co", "1a", 0.0568, 0, 0.6215], ["Co", "1a", 0.3159, 0, 0.1293], ["Co", "1a", 0.5663, 0, 0.6247], ["Co", "1a", 0.8146, 0, 0.1296], ["Co", "1b", 0.1872, 0.5, 0.3714], ["Co", "1b", 0.4415, 0.5, 0.8732], ["Co", "1b", 0.6868, 0.5, 0.3749], ["Co", "1b", 0.9328, 0.5, 0.8732], ["Sb", "1a", 0.1257, 0, 0.25], ["Sb", "1a", 0.3799, 0, 0.7487], ["Sb", "1a", 0.6274, 0, 0.254], ["Sb", "1a", 0.87, 0, 0.7475], ["Sb", "1b", 0.252, 0.5, 0.0027], ["Sb", "1b", 0.5051, 0.5, 0.4999], ["Sb", "1b", 0.7514, 0.5, 0.0018], ["Sb", "1b", 0.994, 0.5, 0.4958]]}}, "values": {"formation_energy_eV_per_atom": -0.667, "energy_above_hull_meV_per_atom": 9, "cohesive_energy_eV_per_atom": 4.93, "band_gap_eV": 1.23, "gap_is_direct": false, "least_direct_gap_eV": 1.24, "density_g_per_cm3": 9.29, "volume_Å3_per_atom": 17.51, "magnetic_order": "none", "formation_energy_with_spin_orbit_eV_per_atom": -0.665, "band_gap_with_spin_orbit_eV": 1.22, "least_direct_gap_with_spin_orbit_eV": 1.24, "dimensions_of_bonding": 3, "is_polar": true, "nearest_neighbours_Å": {"Co–Sb": 2.5, "Ti–Co": 2.51, "Hf–Co": 2.59}, "neighbours": {"Hf1, Hf2, Hf3 and Hf4": "4 Co at 2.59 to 2.61 Å and 6 Sb at 2.96 to 3.02 Å", "Ti1, Ti2, Ti3 and Ti4": "4 Co at 2.51 to 2.59 Å and 6 Sb at 2.92 to 2.99 Å", "Co1, Co6 and Co8": "1 Ti at 2.51 to 2.53 Å, 4 Sb at 2.57 to 2.66 Å and 3 Hf at 2.59 to 2.61 Å", "Co2, Co4 and Co5": "4 Sb at 2.55 to 2.62 Å, 2 Ti at 2.53 to 2.56 Å and 2 Hf at 2.59 to 2.61 Å", "Co3": "4 Sb (1 at 2.50, 1 at 2.56 and 2 at 2.57 Å), 3 Ti (1 at 2.55 and 2 at 2.58 Å) and 1 Hf at 2.61 Å", "Co7": "4 Sb (1 at 2.52, 1 at 2.53 and 2 at 2.55 Å) and 4 Ti (1 at 2.56, 2 at 2.58 and 1 at 2.59 Å)", "Sb1": "4 Co at 2.55 Å, 2 Hf at 2.96 and 2.97 Å and 4 Ti at 2.97 Å", "Sb2 and Sb7": "4 Co at 2.56 to 2.66 Å, 2 Ti at 2.95 to 2.99 Å and 4 Hf at 2.97 to 3.00 Å", "Sb3": "4 Co (2 at 2.55 and 2 at 2.57 Å), 5 Ti (1 at 2.93, 2 at 2.97 and 2 at 2.98 Å) and 1 Hf at 3.00 Å", "Sb4 and Sb8": "4 Co at 2.50 to 2.61 Å, 3 Ti at 2.92 to 2.95 Å and 3 Hf at 2.99 to 3.00 Å", "Sb5": "4 Co (2 at 2.59, 1 at 2.63 and 1 at 2.64 Å), 1 Ti at 2.96 Å and 5 Hf (4 at 2.98 and 1 at 3.02 Å)", "Sb6": "4 Co (1 at 2.53, 2 at 2.57 and 1 at 2.62 Å), 4 Ti (2 at 2.95, 1 at 2.96 and 1 at 2.98 Å) and 2 Hf at 3.00 Å"}, "lowest_mixture_of_other_formulas": [{"formula": "HfCoSb", "space_group": "F-43m", "share_of_atoms": 0.5, "formation_energy_eV_per_atom": -0.693, "structure_is_from": "OQMD"}, {"formula": "TiCoSb", "space_group": "F-43m", "share_of_atoms": 0.5, "formation_energy_eV_per_atom": -0.658, "structure_is_from": "the Materials Project"}], "energy_above_that_mixture_meV_per_atom": 9}, "notes_on_the_results": {"notes": ["The formation energy is relative to hcp Hf, ω-Ti (lower in r²SCAN than its usual form), ferromagnetic fcc Co (lower in r²SCAN than its usual form) and rhombohedral Sb.", "No moments survive from a start with parallel spins.", "The band gap is indirect, from the zone-boundary point k = (0, 0.5, 0) to the zone-boundary point k = (0, 0.5, 0.5). At their nearest, the two edges' k-points lie 0.26 Å⁻¹ apart. The least direct gap lies at Γ. Here k is in the reciprocal axes of the conventional cell."]}, "run_times": {"relaxation_and_ground_state": ["The learned potential PET-OMat, first guess at the structure, which DFT may not use (24 atoms): 10 s on 4 vCPUs (AMD EPYC).", "r²SCAN single point, 2 runs (24 atoms): 29 s (18 k-points) and 1.7 min (24 k-points, spin-polarised) on 4 vCPUs (AMD EPYC).", "r²SCAN single point (24 atoms, 120 k-points): 40 s on 16 vCPUs (AMD EPYC).", "r²SCAN relaxation (24 atoms, 24 k-points, 4 steps): 18 s on 16 vCPUs (AMD EPYC).", "r²SCAN single point with band energies, 2 runs (24 atoms, 24 k-points): 32 s (bands at 56 k-points) and 42 s (bands at 46 k-points) on 16 vCPUs (AMD EPYC).", "r²SCAN single point with band energies (24 atoms, 24 k-points, bands at 11 k-points): 51 s on 4 vCPUs (AMD EPYC).", "r²SCAN+SOC single point with band energies (24 atoms, 18 k-points, bands at 11 k-points): 64 s on 16 vCPUs (AMD EPYC).", "Together these used 65 vCPU-minutes."]}}